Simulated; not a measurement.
{"formula": "InAlSnF6", "space_group": "Cm", "property": "spin–orbit splittings at the band edges", "method": {"name": "r²SCAN with spin–orbit coupling", "program": "dft", "known_error": "In our tests on 11 semiconductors with no atom heavier than tellurium, r²SCAN's split-off energies were typically 5% under the measured ones (in Carrier and Wei, arXiv:cond-mat/0403409), while its gaps are usually too narrow, and its spin splittings have had only one test against measurement (Sakano et al., arXiv:1205.3005)."}, "notes": ["The bands, and so the gap, were made self-consistent with spin–orbit coupling, with no atom moved.", "Coordinates of k are in the reciprocal axes of the conventional cell.", "The remaining notes are on the crystal's structure and ground state.", "The gap of a halide in r²SCAN+rVV10 is typically 25 to 35% too narrow, by our tests."], "values": {"r²SCAN_gap_without_the_coupling_eV": 3.8, "r²SCAN_gap_with_the_coupling_eV": 3.75, "valence_top_at": "near k = (0, 0.56, 0.01)", "conduction_bottom_at": "near k = (0.96, 0, 0.49)", "valence_spin_splitting_meV": 6, "conduction_spin_splitting_meV": 14, "conduction_spin_splitting_coefficient_α_eV_Å": 0.22}, "structure": {"cell": {"a": 9.117, "b": 6.019, "c": 4.92, "beta": 90.42}, "sites": [["In", "2a", 0, 0, 0], ["Al", "2a", 0.3351, 0, 0.4335], ["Sn", "2a", 0.6603, 0, 0.5322], ["F", "2a", 0.2013, 0, 0.6907], ["F", "2a", 0.4958, 0, 0.2008], ["F", "4b", 0.2395, 0.2162, 0.2507], ["F", "4b", 0.4477, 0.2078, 0.6101]], "relaxed_in": "r²SCAN+rVV10", "starting_structure": "a calculated one from the Alexandria database"}, "ground_state": {"method": "r²SCAN+rVV10", "program": "dft", "energy_above_hull_meV_per_atom": 93, "magnetic_order": "none"}, "notes_on_the_results": {"notes": ["Without the coupling, neither edge is a threefold level that lies clear of the other bands, so no split-off energy is given.", "Spins at the valence edge: the band's two branches lie 6.5 meV apart. The edge is a valley away from the k-points at which time reversal makes them meet, so it has no linear coefficient.", "Spins at the conduction edge: the band's two branches lie 14 meV apart. The edge lies 0.032 Å⁻¹ from the zone-boundary point k = (1, 0, −0.5), where time reversal makes them meet, and 4.0 meV lower than the band there. Near that point they part by 2αk, with a linear coefficient α of 0.22 eV Å roughly along [3 0 2], 0.08 along [0 1 0], and next to nothing at right angles to both. The spins mix Rashba's pattern with Dresselhaus's. Their component along any one axis makes up at most 90% of their squared length, with each direction of k weighted by its splitting squared. Rashba's pattern makes up 31% of the spins' squared length, with the same weights.", "The remaining notes are on the crystal's structure and ground state.", "The crystal's relaxation began in space group P1 with 9 atoms in the primitive cell, and ended within 0.03 Å of the higher symmetry of space group Cm."]}, "run_times": {"this_property": ["r²SCAN single point (9 atoms, 80 k-points): 11 s on 4 vCPUs (AMD EPYC).", "r²SCAN single point (9 atoms, 288 k-points): 14 s on 16 vCPUs (AMD EPYC).", "r²SCAN single point with band energies (9 atoms, 80 k-points, bands at 245 k-points): 11 s on 16 vCPUs (AMD EPYC).", "r²SCAN single point with band energies, 2 runs (9 atoms, 80 k-points): 12 s (bands at 39 k-points) and 12 s (bands at 15 k-points) on 4 vCPUs (AMD EPYC).", "r²SCAN+SOC single point with band energies (9 atoms, 80 k-points, with a search for the band edges over many further k-points): 26 s on 16 vCPUs (AMD EPYC).", "Together these used 16 vCPU-minutes."]}}